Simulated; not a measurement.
{"formula": "ScPtCu4", "space_group": "F-43m", "property": "optical response and colour of a metal", "method": {"name": "r²SCAN", "program": "dft", "known_error": "In our tests on 21 metals, its reflectance near 633 nm missed the measured one by 4 percentage points in the median, but by 19 to 28 in copper, TiN and AuAl₂, and in an earlier test by 38 in VN."}, "notes": ["The spectrum is that of independent particles, without local fields or spin–orbit coupling. The free electrons' damping isn't calculated, but taken as 0.1 eV. The transitions between bands are smeared by 0.1 eV, and their lifetimes, which would smooth peaks and dips, are left out.", "A reflectance is a flat surface's at normal incidence, and the colour is that of its mirror reflection in daylight. They and ε are means over polarisations. The film is free-standing and has that mean ε, and the sunlight is AM1.5G. The sphere is far smaller than the wavelength, and a value for a range is a mean over photon energy. The dip is the lowest clear local minimum from 390 to 750 nm, and its place is only rough.", "r²SCAN puts the filled d bands of Cu too high, so any transitions from them begin too low, in a true metal by some tenths of an eV.", "The lowest plasmon is taken as the first energy at which ε₁ rises through zero with an ε₂ under 2, or under 5 if that zero is sharp. The strongest peak of energy loss can lie far higher. Over 8 eV ε₁ often grazes zero, so the plasmon can be many eV wide, and another zero could have counted. Its energy hasn't been tested against measurement."], "structure": {"cell": {"a": 6.838}, "sites": [["Sc", "4a", 0, 0, 0], ["Pt", "4c", 0.25, 0.25, 0.25], ["Cu", "16e", 0.6246, 0.6246, 0.6246]], "relaxed_in": "r²SCAN", "starting_structure": "a calculated one from the Alexandria database"}, "values": {"unscreened_plasma_energy_of_free_electrons_eV": 4.53, "lowest_plasmon_eV": 12.36, "interband_onset_eV": null, "reflectance_percent": {"450 nm": 58, "550 nm": 50, "633 nm": 46, "650 nm": 48}, "permittivity_at_633_nm": {"ε1": 3.0, "ε2": 15}, "dip_in_reflectance": {"wavelength_nm": 620, "reflectance_percent": 46}, "interband_ε2": {"0.5 eV": 102, "0.75 eV": 67, "1 eV": 25, "1.25 eV": 10, "1.5 eV": 10, "2 eV": 15, "3 eV": 13, "5 eV": 8.0}, "colour_CIELAB": {"L*": 76, "a*": 0, "b*": -7, "C*": 7}, "sunlight_absorbed_by_an_opaque_piece_percent": 40, "daylight_through_a_10_nm_film_percent": 24, "absorption_of_a_small_sphere_in_water_um2_per_um3": {"400 to 700 nm": 15, "700 to 1350 nm": 7.6}, "mean_interband_ε2_from_800_to_2500_nm": 38}, "ground_state": {"method": "r²SCAN", "program": "dft", "energy_above_hull_meV_per_atom": 20, "magnetic_order": "none"}, "notes_on_the_results": {"notes": ["The mean ε₁ first rises through zero at 1.52 eV, but with an ε₂ of 11 that is too damped to count as a plasmon. The lowest zero that is sharp, or has little loss, is the plasmon at 12.36 eV.", "Up to 8 eV, the mean ε₂ of the transitions between bands has local peaks of 22 at 2.5 eV and 14 at 4.0 eV. It is already over 1 at 0.3 eV, the lowest energy that is looked at, so no onset is given. A clear window, in which it stays under 1 just above the plasmon, is looked for only where the plasmon lies under 5 eV.", "Between 0.5 and 5 eV, a small sphere of it in water absorbs with its most prominent peak at 3.48 eV, where its cross-section for each volume is 40 μm² per μm³ and ε is −0.84 + 8.5i. By 5 eV that cross-section has risen further, to 67. The sphere's plasmon needs ε₁ near −3.5 and a small ε₂."]}, "run_times": {"this_property": ["r²SCAN single point with independent-particle optics (6 atoms, 9×9×9 k-mesh, 90 bands, k·p interpolation between the k-points): 32 s on 4 vCPUs (AMD EPYC)."]}}